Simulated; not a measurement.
{"formula": "Sr2Ag3US6", "space_group": "C2/m", "property": "band gap", "method": {"name": "HSE06, without phonons or spin–orbit coupling", "program": "dft", "known_error": "We have no test on such magnets, and in our tests on four magnetic dioxides of actinides HSE06 missed the measured gap by 0.3 eV on average."}, "notes": ["Whether the gap is direct is judged in the zone of the magnetic cell, which is twice as large as the crystal's primitive cell and folds its bands.", "Spin–orbit coupling, which is left out, splits a partly filled f shell, and may change this gap markedly.", "The remaining notes are on the crystal's structure and ground state.", "A partly filled 5f shell has several states in r²SCAN, and a calculation can end in one that is up to 0.1 eV per atom above the lowest, with another gap and another ranking of the magnetic orders.", "The ground state's moments on uranium are the spins alone, without the orbital moments that spin–orbit coupling brings. The real moments on uranium, and their order, may be quite different, or they may vanish.", "r²SCAN puts the filled 5f levels of uranium too high and the empty ones too low, so the real gap may be much wider than r²SCAN's.", "r²SCAN can choose the wrong magnetic order, or give one to a crystal that really has none."], "values": {"band_gap_eV": 1.93, "gap_type": "indirect", "least_direct_gap_eV": 1.97, "band_gap_with_spin_orbit_eV": null}, "structure": {"cell": {"a": 7.165, "b": 13.109, "c": 6.315, "beta": 107.3}, "sites": [["Ag", "2a", 0, 0, 0], ["Ag", "4g", 0, 0.3753, 0], ["Sr", "4h", 0, 0.174, 0.5], ["U", "2d", 0, 0.5, 0.5], ["S", "4i", 0.2412, 0, 0.7208], ["S", "8j", 0.2158, 0.3532, 0.7524]], "relaxed_in": "r²SCAN", "starting_structure": "a calculated one from the Alexandria database"}, "ground_state": {"method": "r²SCAN", "program": "dft", "energy_above_hull_meV_per_atom": 7, "band_gap_eV": 1.18, "band_gap_with_spin_orbit_eV": 1.12, "magnetic_order": "antiferromagnetic"}, "notes_on_the_results": {"notes": ["HSE06 with spin–orbit coupling isn't set up here for magnets. The change that the coupling makes in r²SCAN would leave a gap of 1.86 eV, but what it does to this partly filled shell there needn't hold in HSE06."]}, "run_times": {"this_property": ["HSE06 single point with band energies, 2 runs (24 atoms, 18 k-points, bands at 7 k-points, spin-polarised): 12 to 13 min each on 32 vCPUs (Intel Xeon).", "PBEsol+U single point, 2 runs (24 atoms, 6 k-points, spin-polarised): 38 to 50 s each on 4 vCPUs (Intel Xeon).", "PBEsol+U search for the lowest filling of the orbitals (24 atoms, 6 k-points, spin-polarised, light settings): 48 s on 4 vCPUs (Intel Xeon).", "Together these used 13 vCPU-hours."]}}